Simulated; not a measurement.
{"formula": "NdCuS2", "space_group": "P2_1/c", "property": "point defect", "of": {"defect": "N on S's site", "site": ["S", "4e", 0.0861, 0.7256, 0.4983]}, "method": {"name": "HSE06 supercell at one k-point, with the atoms held where r²SCAN left them after a search in PBEsol, and corrected for its size", "program": "VASP 6.6.1, with our DFT code for the band gap and the permittivities, and pydefect 0.10.1 for the correction"}, "notes": ["Only the nearest neighbours are listed, so longer bonds may be left out.", "The remaining notes are on the crystal's structure and ground state.", "Nd is calculated as trivalent, with its 4f electrons held in the core, so their moment and levels are left out. Its PAW file is pslibrary's, regenerated with an added f projector that was set by agreement with VASP.", "r²SCAN puts Cu's and Ag's filled d levels too high, so such a compound's gap is typically 0.6 to 1.1 eV too narrow, and can close."], "caution": "Some of these results are doubtful; see the notes after them.", "structure": {"cell": {"a": 6.522, "b": 7.19, "c": 6.863, "beta": 97.74}, "sites": [["Nd", "4e", 0.191, 0.0514, 0.3013], ["Cu", "4e", 0.4232, 0.6594, 0.4465], ["S", "4e", 0.0861, 0.7256, 0.4983], ["S", "4e", 0.4128, 0.1154, 0.7239]], "relaxed_in": "r²SCAN", "starting_structure": "a measured one from the Crystallography Open Database"}, "values": {"host_band_gap_eV": 2.07, "stable_charges": [1, -1], "further_charges_may_be_stable": true, "transition_levels": [{"charges": "+1/-1", "above_valence_band_eV": 0.1, "below_conduction_band_eV": 1.97}]}, "ground_state": {"method": "r²SCAN", "program": "our DFT code", "energy_above_hull_meV_per_atom": 0, "magnetic_order_without_4f_moments": "none"}, "notes_on_the_results": {"notes": ["Charges from +3 to −1 were calculated, in a supercell of 48 atoms whose images lie 9.7 Å apart. There, at one mean-value k-point, away from Γ, VASP relaxed 17 defect structures with PBEsol, and then, with r²SCAN, the best at each charge that the defect held. A relaxation stops, often at its first step in the second functional, once it is predicted to gain under 4 meV more in the first or 8 meV in the second, and that gain is counted. One that runs out of steps may have up to 50 meV left. The size correction (after Kumagai and Oba) uses a static permittivity of 16.0 to 19.3 by axis. Of two sites it is on the one that is lowest at a charge of −1, by 0.43 eV in PBEsol. Its other charges were started only there, and on another site its levels may differ.", "VASP then ran HSE06 on four of the defect's structures and on the perfect cell, with the atoms held. Those are the states that were stable in r²SCAN or might become so, and the hybrid hasn't tested any other charge. The valence-band top is the perfect cell's highest level, moved by r²SCAN's step from its k-point to the true top, and the gap of 2.1 eV is HSE06's by our DFT code. The 4f electrons of Nd are held in the core, so any band edge, level or trapping that they would bring is left out.", "As the Fermi level rises through the gap, the defect's charge goes from +1 to −1. (+1/−1) lies 0.10 eV above the valence-band top and 1.97 eV below the conduction-band bottom. It takes more than one electron at once, but there the charge 0 lies 0.07 eV higher by a hydrogen-like estimate, so near that a negative U isn't shown.", "Counting from the valence-band top, the study from r²SCAN's energies, in the same gap, has (0/−1) shallow, about 0.025 eV from the valence-band top by a hydrogen-like model.", "At a charge of −1, it has 1 Cu at 2.05 Å and 4 Nd at 2.42 to 2.67 Å, where S had 1 Cu at 2.32 Å and 4 Nd at 2.83 to 2.90 Å. At a charge of +1, it has 1 S at 1.81 Å, 1 Cu at 1.98 Å and 2 Nd at 2.41 to 2.44 Å, where S had 1 Cu at 2.32 Å and 4 Nd at 2.83 to 2.90 Å (of which 2 Nd are now 3.60 to 4.27 Å away), and lies 1.4 Å off the site, and one Cu atom has moved 1.0 Å off its site.", "In HSE06 some of the charge is in a band at a charge of 0, so that state is left out.", "At a charge of +2, HSE06 leaves a force of 0.9 eV/Å, net of any in the perfect cell, on an atom of a localised state that misses being stable by 0.14 eV, so that state might gain up to some tenths of an eV by relaxing.", "A charge of 0 came out stable in r²SCAN, and here its energy is only an estimate, so the level that skips it may be false.", "The level (+1/−1) lies so near the valence-band top that the charge +1 may not be stable.", "The remaining notes are on the crystal's structure and ground state.", "Learned potentials relaxed some other structures of this formula and put them higher, and DFT didn't calculate them, so one may still be lower."], "on_the_method": {"known_error": "Only two deep acceptors' levels were checked, which were 0.06 and 0.13 eV deeper than measured."}}, "run_times": {"this_property": ["Our DFT code, r²SCAN single point (16 atoms, 36 k-points): 8 s on 4 vCPUs (AMD EPYC 9R45).", "Our DFT code, HSE06 single point with band energies (16 atoms, 54 k-points, bands at 1 k-point): 3.1 min on 16 vCPUs (AMD EPYC).", "Our DFT code, r²SCAN single point with band energies (16 atoms, 60 k-points, bands at 4 k-points): 22 s on 4 vCPUs (AMD EPYC).", "Our DFT code, r²SCAN DFPT Γ-point phonons, permittivity and Born charges with their ground state (16 atoms, 90 k-points, 384-point k-mesh for the field's response in a reduced basis): 13 min on 16 vCPUs (AMD EPYC).", "pydefect, finite-size charge corrections, 22 runs: 2 to 4 s each on 4 vCPUs (AMD EPYC), summing to 66 s.", "Its runs, timed or not, include those on the perfect crystal, and the semilocal search for the defect's structures."]}}